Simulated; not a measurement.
{"formula": "TiGeVO6", "space_group": "P4_2nm", "property": "electric field gradients and quadrupole couplings", "method": {"name": "r²SCAN+U (U = 1.4 eV on Ti and 1 eV on V)", "program": "dft", "known_error": "In our tests on 74 crystals, none a known magnet or with a U, 83 quadrupole couplings lay typically 10% from the measured ones, but small ones can be far off, and in four salts with nearly degenerate d orbitals Fe's Mössbauer splittings were mostly 1.6 to 3 times too large."}, "notes": ["The gradients are for atoms at rest. Vzz is the tensor's principal value of largest size. A coupling is the size of eQVzz/h, for the isotope's tabulated quadrupole moment Q (Stone, IAEA, INDC(NDS)-0833, 2021). A site's number counts its element's sites in the structure's order.", "The gradients are those of the magnetic state, whose order, uneven filling of the orbitals or slight distortion can give a site a gradient or an asymmetry that the structure's symmetry forbids. Where it makes a site's atoms differ, the largest is given. An NQR line leaves out the hyperfine field of that order, which would split it.", "The remaining notes are on the crystal's structure and ground state.", "r²SCAN+U can choose the wrong magnetic order, or give one to a crystal that really has none.", "A U can give moments to a compound with one d electron that really has none, as it does the metal SrVO₃, and VO₂, whose ions really pair."], "caution": "Some of these results are doubtful; see the notes after them.", "values": {"sites": {"Ti": {"Vzz_1e21_V_per_m2": 2.19, "asymmetry": 0.04, "isotope": "49Ti", "quadrupole_coupling_size_MHz": 13.1, "highest_NQR_line_MHz": 2.8}, "Ge": {"Vzz_1e21_V_per_m2": -1.6, "asymmetry": 0.06, "isotope": "73Ge", "quadrupole_coupling_size_MHz": 7.57, "highest_NQR_line_MHz": 1.26}, "V": {"Vzz_1e21_V_per_m2": 8.48, "asymmetry": 0.11, "Vzz_axis": "at right angles to c (towards a neighbouring O)", "isotope": "51V", "quadrupole_coupling_size_MHz": 10.7, "highest_NQR_line_MHz": 2.28}, "O1": {"Vzz_1e21_V_per_m2": -5.21, "asymmetry": 0.9, "isotope": "17O", "quadrupole_coupling_size_MHz": 3.23, "highest_NQR_line_MHz": 0.867}, "O2": {"Vzz_1e21_V_per_m2": 6.28, "asymmetry": 0.97, "isotope": "17O", "quadrupole_coupling_size_MHz": 3.89, "highest_NQR_line_MHz": 1.03}, "O3": {"Vzz_1e21_V_per_m2": 6.52, "asymmetry": 0.71, "isotope": "17O", "quadrupole_coupling_size_MHz": 4.04, "highest_NQR_line_MHz": 1.12}}}, "structure": {"cell": {"a": 4.486, "c": 8.824}, "sites": [["Ti", "2a", 0, 0, 0], ["Ge", "2a", 0, 0, 0.3387], ["V", "2a", 0, 0, 0.6708], ["O", "4c", 0.1911, 0.1911, 0.5029], ["O", "4c", 0.1986, 0.1986, 0.1783], ["O", "4c", 0.2018, 0.2018, 0.8404]], "relaxed_in": "r²SCAN+U (U = 1.4 eV on Ti and 1 eV on V)", "starting_structure": "a calculated one from the Alexandria database"}, "ground_state": {"method": "r²SCAN+U", "program": "dft", "energy_above_hull_meV_per_atom": 15, "magnetic_order": "antiferromagnetic"}, "notes_on_the_results": {"notes": ["Among the atoms of V, Vzz lies along 2 different directions.", "By Löwdin's projections, V's d orbitals hold 3.11 electrons, and dxy + dx²−y² − (dxz + dyz)/2 − dz² is +0.59, with z along the axis of Vzz. These counts move charge from anions to cations, so they compare only between sites with like neighbours, and to about 0.03 electron. A positive imbalance makes Vzz more positive, but uneven p orbitals, which aren't counted, often outweigh it.", "Where the asymmetry is near 1, Vzz's sign and axis say little.", "The remaining notes are on the crystal's structure and ground state.", "The electrons with a U may settle in several states, and this is the lowest that a search found in this cell."]}, "run_times": {"this_property": ["r²SCAN+U single point with electric field gradients (18 atoms, 216 k-points, spin-polarised): 33 s on 16 vCPUs (AMD EPYC).", "r²SCAN+U single point (18 atoms, 216 k-points, spin-polarised): 31 s on 16 vCPUs (AMD EPYC).", "Together these used 17 vCPU-minutes."]}}